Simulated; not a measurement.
{"title": "Further dissociation, on bare Si(100), with buckled dimers (p(2×2)): first SiH₃(NiPr₂) dissociates at its bond to NiPr₂; and in this step the fragment gives H to the face", "sort": "further dissociation", "process": "Steps of this sort occur in chemical vapour and atomic layer deposition. These molecules and this surface are one of many combinations that were calculated for comparison, and need not be a working process.", "equation": "SiH₃* → SiH₂* + H*", "notation": "A star marks what is bound to the surface. NiPr₂ is diisopropylamido.", "surface": "bare Si(100), with buckled dimers (p(2×2)), carrying the product of SiH₃(NiPr₂) → SiH₃* + NiPr₂*. Its Si atom is bonded to one Si of the face's own", "molecules": ["SiH₃(NiPr₂), (diisopropylamino)silane (DIPAS)"], "series": [{"series": "on several surfaces: first SiH₃(NiPr₂) dissociates at its bond to NiPr₂; and in this step the fragment gives H to the face", "what_changes": "the surface", "here": "bare Si(100), with buckled dimers (p(2×2))"}], "method": {"slab": "The slab was cut from the bulk crystal, with 7 atomic layers and an H-capped back. The lowest 2 layers and their H are held. The cell has r²SCAN+rVV10's own lattice constants. The p(2×2) buckling stands in for the real face's closely related c(4×2). For this record DFT relaxed all but the 32 held atoms of the slab's 97 (Si₅₇C₆H₃₃N), in a periodic cell of 10.87 by 10.87 Å at 90° (1.18 nm²) that is 27.5 Å high. Any DFT that went into making the slab beforehand, as for its lattice constants, was done in our DFT code, another plane-wave PAW code.", "dft": "Plane-wave PAW DFT in VASP 6.6.1, with a cutoff of 500 eV, a 2×2 mesh of k-points shifted from Γ by 0.5 and 0.5 of a step, Gaussian smearing of 0.01 eV and a dipole correction. The PAW datasets are VASP's C_GW_new, H_GW, N_GW_new and Si, whose projectors are applied in real space on slabs. Structures were converged on r²SCAN+rVV10's own forces, to 0.03 eV/Å unless a doubt says otherwise, by our optimiser, in which a learned potential only chooses the next point, or for some of this step's minima by a preconditioned L-BFGS on DFT's forces alone. Each energy is then a single point from a fresh start, with its total moment held at a whole number. Where a closed shell on a slab had orbitals that polarise easily, or a narrow gap, a start with opposed moments was tried too, and a triplet if that won, if the gap was narrow or, in r²SCAN+rVV10, if one atom had filled and empty levels close together. A molecule with a small gap was tried at other total moments. Other methods began from r²SCAN+rVV10's moments, and on a slab kept an open shell's total. The lowest state is given, and that search can miss a lower one. The values in HSE06-D3(BJ), rev-vdW-DF2 and RPBE are such single points on r²SCAN+rVV10's structures, and not those methods' own minima or saddles. RPBE has no dispersion term, so can put a state that dispersion binds, as it does a large adsorbed molecule, far too high. Short launches in RPBE start each run, seed its spins, and print the charges of r²SCAN+rVV10's orbitals, which they then hold still. Their energies and forces, of which VASP can warn, aren't used.", "search": "Paths were searched with the potential PET-MAD (PET-MAD-S 1.6, learned from r²SCAN without spin), with D3(BJ) added. From 14 choices of reacting atoms it relaxed 288 poses with the bonds half made, tried to climb from 44 of them to saddles, and drove the bonds from 20 other starts, and found 32 paths, repeats included. A second learned potential made 184 further searches for saddles. 7 of the lowest paths were then tried in DFT. The record gives one that runs downhill from the gas if there is one, and otherwise the lowest, preferring those without side reactions. Each saddle has a negative curvature in DFT, and was followed down on both sides. A lower path, or another reaction altogether, may exist.", "zero_point_terms": "They are harmonic, from the vibrations of 13 atoms at and around the reacting bonds, with all the others held. Each is for r²SCAN+rVV10's own states, and needn't suit a method whose value is between others. DFT's are from central differences of 0.03 Å, which soften the turning of an X–H, so that a free H₂'s or HF's reads up to about 200i cm⁻¹. "}, "known_errors": ["This sort of step hasn't been checked against measurements. Where 17 of our saddles' energies from the gas were set against experiments, mostly for small molecules on silicon and metals, r²SCAN+rVV10 was off by 0.38 eV on average (70% of their mean size), and too low in 16. On the same structures the error was 0.30 eV (55%) in rev-vdW-DF2, 0.28 eV (51%) in RPBE. These checks, and any counts of repeated searches, are from calculations in our DFT code, another code. On our DFT code's structures for 81 cases, VASP's barriers and energies differed from that code's by a mean 0.016 eV in r²SCAN+rVV10 (1.4% of their mean size), by 0.009 eV or less in HSE06-D3(BJ) and RPBE (under 1%), and by 0.031 eV in rev-vdW-DF2 (3%). In the 38 quickest of 64 cases that were repeated whole, r²SCAN+rVV10's values differed by a median 0.013 eV (1%). But three of those searches ended with another path or site, and had values up to fourfold, or 1.5 eV, apart.", "In 97 random steps of this kind, searched with one potential, a second search with twice the tries found a path more than 0.1 eV lower, or one with no barrier, in 16, where barriers averaged 0.9 eV. Three slower ones hadn't ended, and neither search can find a mechanism that wasn't among its routes.", "In our DFT code, a finer k-mesh moved barriers and reaction energies by under 0.01 eV on average (under 1%), and by 0.17 eV at most.", "Energies are electronic ones, extrapolated to no smearing, with no zero-point, thermal or entropy terms and no spin–orbit coupling. They hold for this slab and coverage, and the slab's size wasn't varied for this case."], "doubts": ["Some of these results are doubtful; see the notes after them."], "reacting_bonds": {"site_and_mechanism": "towards a Si atom bonded to three Si, with the Si brought to a Si atom bonded to three Si", "bonds_to_form": ["H76–Si54", "Si73–Si56"], "bonds_to_break": ["Si73–H76"]}, "outcome": "Two saddles were found on the path.", "values": [{"quantity": "barrier", "definition": "The energy of saddle 1 less that of the surface before the step. It's the path's largest rise from a minimum to a later saddle.", "eV": null}, {"quantity": "reverse barrier", "definition": "The energy of saddle 1 less that of the path's end. It's the largest such rise on the way back from the path's end.", "eV": null}, {"quantity": "reaction energy"}, {"quantity": "reaction energy to the lowest product found"}], "notes": ["No rate is given, since the barrier or the vibrations that were calculated don't support one.", "HSE06-D3(BJ)'s values, and any that build on them, are less sure for saddle 1 and the path's end, where r²SCAN+rVV10's gap is under 0.3 eV, since exact exchange on so few k-points can open a false gap.", "HSE06-D3(BJ)'s exact exchange is on VASP's coarser grid (PRECFOCK = Fast). "], "states": {"about": "All of these are r²SCAN+rVV10's, unless a key names another method. An atom's number is its place in the cell, and a bonded neighbour is any atom within about 1.3 times the sum of the covalent radii, which at a saddle can be a mere contact. Energies count from the surface before the step, with any arriving gas far away. An imaginary wavenumber is from DFT's curvature along a direction that the optimiser's model gave, so its size is roughly a lower limit. Stiff vibrations are the harmonic ones above 1300 cm⁻¹, of the atoms around the reacting bonds alone. An atom's moment is that within its Voronoi cell. A slab's gap and edges are those of the whole thin slab at its k-points, surface states and underside included, so they aren't the material's own. Those points omit Γ, so they can overstate even the slab's gap, and serve only to compare states. The dipole is the whole cell's, and is positive where its positive end is on top. Bader's charges are left out where their basins were doubtful, and on a slab with covalent bonds between like atoms, where their signs can mislead. Hirshfeld's are on another scale, and are usually several times smaller. ", "in_order": [{"state": "the surface before the step", "is": "a minimum", "energy_eV": 0.0, "lengths_Å": {"H76–Si54": 4.96, "Si73–Si56": 4.22, "Si73–H76": 1.49}, "stiff_vibrations_per_cm": [2175, 2197, 2206], "bonded_neighbours_Å": {"Si54": "Si55 2.33, Si46 2.38, Si45 2.38", "Si56": "Si51 2.32, Si47 2.38, Si48 2.39", "Si73": "H75 1.49, H76 1.49, H74 1.49, Si49 2.34", "H76": "Si73 1.49"}, "hirshfeld_charges_e": {"Si54": -0.08, "Si56": -0.08, "Si73": 0.19, "H76": -0.07}, "gap_eV": {"r²SCAN+rVV10": 0.66, "HSE06-D3(BJ)": 1.02}, "band_edges_from_the_vacuum_eV": {"r²SCAN+rVV10": {"highest_filled": -4.77, "lowest_empty": -4.1}, "HSE06-D3(BJ)": {"highest_filled": -4.96, "lowest_empty": -3.94}}, "dipole_e_Å": 0.19}, {"state": "the path's start", "is": "a minimum", "energy_eV": 0.02, "lengths_Å": {"H76–Si54": 3.28, "Si73–Si56": 4.25, "Si73–H76": 1.49}}, {"state": "saddle 1", "is": "a saddle", "lengths_Å": {"H76–Si54": 1.59, "Si73–Si56": 4.45, "Si73–H76": 2.23}, "angles_deg": {"Si73–H76–Si54": 142, "H76–Si73–Si56": 110}, "imaginary_wavenumber_per_cm": 651, "stiff_vibrations_per_cm": [1521, 2137, 2162], "bonded_neighbours_Å": {"Si54": "H76 1.59, Si46 2.34, Si45 2.34, Si55 2.36", "Si56": "Si51 2.31, Si47 2.37, Si48 2.39", "Si73": "H74 1.49, H75 1.49, Si49 2.33", "H76": "Si54 1.59"}, "hirshfeld_charges_e": {"Si54": 0.05, "Si56": -0.07, "Si73": 0.17, "H76": -0.07}, "moments_muB": {"cell": 0.0, "Si55": -0.5, "Si73": 0.4}, "gap_eV": {"r²SCAN+rVV10": 0.29, "HSE06-D3(BJ)": 0.56}, "dipole_e_Å": 0.25}, {"state": "intermediate 1", "is": "a minimum", "energy_eV": 0.52, "lengths_Å": {"H76–Si54": 1.49, "Si73–Si56": 4.38, "Si73–H76": 3.58}}, {"state": "saddle 2", "is": "a saddle", "lengths_Å": {"H76–Si54": 1.49, "Si73–Si56": 3.85, "Si73–H76": 3.69}, "angles_deg": {"Si73–H76–Si54": 119, "H76–Si73–Si56": 108}, "stiff_vibrations_per_cm": [2161, 2175, 2202], "bonded_neighbours_Å": {"Si54": "H76 1.49, Si46 2.35, Si45 2.36, Si55 2.37", "Si56": "Si51 2.32, Si48 2.37, Si47 2.39", "Si73": "H74 1.49, H75 1.49, Si49 2.30", "H76": "Si54 1.49"}, "hirshfeld_charges_e": {"Si54": 0.07, "Si56": -0.07, "Si73": 0.14, "H76": -0.07}, "moments_muB": {"cell": 0.0, "Si73": 0.63, "Si55": -0.57}, "gap_eV": {"r²SCAN+rVV10": 0.5, "HSE06-D3(BJ)": 0.83}, "dipole_e_Å": 0.21}, {"state": "the path's end", "is": "a minimum", "lengths_Å": {"H76–Si54": 1.49, "Si73–Si56": 2.41, "Si73–H76": 4.32}, "stiff_vibrations_per_cm": [2136, 2140, 2156], "bonded_neighbours_Å": {"Si54": "H76 1.49, Si46 2.36, Si45 2.37, Si55 2.41", "Si56": "Si48 2.36, Si51 2.37, Si73 2.41, Si47 2.41", "Si73": "H74 1.49, H75 1.49, Si49 2.40, Si56 2.41", "H76": "Si54 1.49"}, "hirshfeld_charges_e": {"Si54": 0.06, "Si56": 0.0, "Si73": 0.15, "H76": -0.08}, "gap_eV": {"r²SCAN+rVV10": 0.3, "HSE06-D3(BJ)": 0.61}, "dipole_e_Å": 0.24}]}, "structures": {"about": "Positions in Å of the reacting groups and the atoms that hold them, with the vacuum along +z. The slab is periodic in its plane, so two bonded atoms may be printed a cell apart. The minima and saddles are r²SCAN+rVV10's.", "the path's start": "Si45 9.53 6.95 13.77; Si46 12.07 9.50 13.78; Si47 9.65 12.25 13.75; Si48 12.29 14.84 13.74; Si49 14.05 4.97 14.95; Si51 12.82 11.58 14.47; Si54 10.41 8.61 15.23; Si55 8.85 10.19 14.48; Si56 11.30 13.20 15.16; Si73 13.24 5.60 17.05; H74 13.12 4.43 17.96; H75 14.12 6.60 17.71; H76 11.89 6.20 16.87", "saddle 1": "Si45 9.49 6.86 13.68; Si46 12.16 9.54 13.69; Si47 9.63 12.23 13.77; Si48 12.29 14.86 13.72; Si49 13.94 5.09 14.99; Si51 12.82 11.63 14.45; Si54 10.43 8.60 14.93; Si55 8.77 10.25 14.61; Si56 11.29 13.22 15.14; Si73 12.72 6.31 16.55; H74 11.84 5.50 17.43; H75 13.54 7.20 17.43; H76 11.17 7.86 16.12", "saddle 2": "Si45 9.49 6.88 13.73; Si46 12.13 9.55 13.74; Si47 9.61 12.24 13.77; Si48 12.32 14.84 13.66; Si49 14.03 4.96 14.93; Si51 12.82 11.64 14.47; Si54 10.30 8.72 14.96; Si55 8.64 10.41 14.83; Si56 11.30 13.27 15.10; Si73 12.89 5.44 16.86; H74 13.07 4.60 18.08; H75 12.81 6.87 17.27; H76 10.68 8.35 16.35", "the path's end": "Si45 9.47 6.91 13.74; Si46 12.09 9.50 13.75; Si47 9.49 12.15 13.86; Si48 12.33 14.86 13.40; Si49 13.90 4.80 14.94; Si51 12.89 11.54 14.42; Si54 10.22 8.77 15.01; Si55 8.55 10.48 15.27; Si56 11.36 13.29 14.88; Si73 12.08 4.17 16.36; H74 12.18 3.99 17.84; H75 11.01 5.20 16.13; H76 10.76 8.28 16.31"}, "notes_on_the_results": {"doubts": ["A lower electronic state turned up at intermediate 1, and was relaxed there. The path itself was followed in a higher one.", "Another proposed path, which might be lower, came to nothing in DFT. A fragment took another site first.", "The single point of saddle 1, whose energy is the one used, lies 0.20 eV below the run that made its structure, so the two are probably in different electronic states.", "The single point of saddle 2, whose energy is the one used, lies 0.52 eV below the run that made its structure, so the two are probably in different electronic states."]}, "run_times": ["search for the lowest product with the learned potential PET-MAD and D3(BJ), 2 runs (97 atoms): 373 to 772 s each on 16 vCPUs (AMD EPYC, AMD EPYC 9755).", "first guesses at the step's saddles with the learned potential PET-MAD and D3(BJ), 2 runs (97 atoms): 338 to 509 s each on 16 vCPUs (AMD EPYC).", "relaxations with a learned potential, and not DFT, 2 runs (97 atoms): 16 to 61 s each on one shared H100.", "checks of the proposed structures with the learned potential PET-MAD and D3(BJ), 3 runs (97 atoms): 19 to 174 s each on 8 vCPUs (AMD EPYC, AMD EPYC 9755).", "r²SCAN+rVV10 relaxation in VASP, with the learned potential PET-MAD choosing the steps, 7 runs (72 to 97 atoms): 415 to 3,829 s each on 32 vCPUs (AMD EPYC, Intel Xeon).", "r²SCAN+rVV10 single point in VASP, after a rough start in RPBE, 16 runs (72 to 97 atoms): 768 to 2,305 s each on 32 vCPUs (AMD EPYC, Intel Xeon).", "r²SCAN+rVV10 relaxation of a molecule in VASP, with the learned potential PET-MAD choosing the steps (25 atoms): 618 s on 8 vCPUs (Intel Xeon).", "r²SCAN+rVV10 single point of a molecule in VASP, after a rough start in RPBE (25 atoms): 354 s on 8 vCPUs (AMD EPYC).", "search for the step's paths with the learned potential PET-MAD and D3(BJ) (97 atoms): 5,575 s on 16 vCPUs (AMD EPYC).", "searches for saddles and their ends with a learned potential, and not DFT, 3 runs (97 atoms): 15 to 238 s each on one shared H100.", "turning groups about their bonds, with no energies: 2 s on 4 vCPUs (Intel Xeon).", "r²SCAN+rVV10 search for saddles and their ends in VASP, with the learned potential PET-MAD choosing the steps, 3 runs (97 atoms): 7,883 to 87,429 s each on 32 vCPUs (AMD EPYC, Intel Xeon).", "r²SCAN+rVV10 relaxation in VASP, by a preconditioned L-BFGS, 5 runs (97 atoms): 1,082 to 2,847 s each on 32 vCPUs (AMD EPYC, Intel Xeon).", "rev-vdW-DF2 single point in VASP, after a rough start in RPBE, 3 runs (97 atoms): 759 to 857 s each on 16 vCPUs (AMD EPYC).", "RPBE single point in VASP, after a rough start in RPBE, 3 runs (97 atoms): 511 to 720 s each on 16 vCPUs (AMD EPYC, Intel Xeon).", "HSE06-D3(BJ) single point in VASP, after a rough start in RPBE, 5 runs (97 atoms): 861 to 2,422 s each on 32 vCPUs (AMD EPYC, Intel Xeon).", "rev-vdW-DF2 single point in VASP, after a rough start in RPBE, 2 runs (97 atoms): 272 to 292 s each on 32 vCPUs (AMD EPYC).", "RPBE single point in VASP, after a rough start in RPBE, 2 runs (97 atoms): 325 to 1,170 s each on 32 vCPUs (AMD EPYC).", "r²SCAN+rVV10 force constants by finite differences in VASP, 4 runs (97 atoms): 5,063 to 7,535 s each on 32 vCPUs (AMD EPYC)."]}